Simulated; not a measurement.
{"formula": "C2H8I3NSn", "space_group": "Pna2_1", "property": "Mössbauer parameters", "of": {"nucleus": "119Sn"}, "method": {"name": "r²SCAN+rVV10", "program": "dft", "known_error": "In our tests its isomer shifts missed 27 measured ones by 0.12 mm/s on average, and its splittings were typically a quarter off, and too large for tin(II)."}, "notes": ["The parameters are for atoms at rest. Velocities are for the γ ray of 23.87 keV. The splitting has the sign of eQVzz, for the excited level's tabulated quadrupole moment Q of −132 mb (Stone, IAEA, INDC(NDS)-0833, 2021).", "The isomer shift is against CaSnO₃ or SnO₂, from the density at the nucleus by a straight line that is fitted to the measured shifts of 27 sites. How well it ranks similar crystals hasn't been tested.", "Spin–orbit coupling is left out, which can move the gradients at and beside Sn and I. In our tests it moved some heavy elements' by next to nothing, and Bi's in Bi₂Se₃ by over half.", "The remaining notes are on the crystal's structure and ground state.", "The gap in r²SCAN+rVV10 is typically 20 to 30% too narrow, by our tests.", "With spin–orbit coupling a gap in r²SCAN+rVV10 is usually too narrow, so it needn't be nearer the real one than the gap without."], "caution": "The crystal's structure or ground state is in some doubt; see the notes after the results.", "values": {"sites": {"Sn": {"isomer_shift_mm_per_s": 3.86, "quadrupole_splitting_mm_per_s": 0.26, "Vzz_1e21_V_per_m2": -3.16, "asymmetry": 0.06, "Vzz_axis": "at 52° to its shortest bond (to I)"}}}, "structure": {"cell": {"a": 14.314, "b": 8.693, "c": 8.151}, "sites": [["N", "4a", 0.185, 0.0733, 0], ["H", "4a", 0.0621, 0.9463, 0.0379], ["H", "4a", 0.1081, 0.079, 0.7808], ["H", "4a", 0.1581, 0.1769, 0.0385], ["H", "4a", 0.2077, 0.955, 0.7789], ["H", "4a", 0.1376, 0.9595, 0.2122], ["H", "4a", 0.1678, 0.8371, 0.0434], ["H", "4a", 0.2226, 0.1591, 0.7675], ["H", "4a", 0.2538, 0.0735, 0.0366], ["Sn", "4a", 0.0032, 0.508, 0.1976], ["C", "4a", 0.1807, 0.0661, 0.8178], ["C", "4a", 0.1343, 0.9442, 0.08], ["I", "4a", 0.0766, 0.7565, 0.5061], ["I", "4a", 0.1083, 0.2806, 0.4077], ["I", "4a", 0.1702, 0.4941, 0.9122]], "relaxed_in": "r²SCAN+rVV10", "starting_structure": "a measured one from the Crystallography Open Database"}, "ground_state": {"method": "r²SCAN+rVV10", "program": "dft", "energy_above_hull_meV_per_atom": 51, "magnetic_order": "none"}, "notes_on_the_results": {"notes": ["By Löwdin's projections, Sn's valence shell holds 1.95 s and 1.72 p electrons, of which the p orbital along the axis of Vzz holds 0.60 electrons, and the two across it 0.56 each on average. These counts move charge from anions to cations, so they compare only between sites with like neighbours, and to about 0.03 electron. In our tests an imbalance of under 0.2 electron followed the gradient poorly. In a few test crystals an s electron was worth about +3.6 mm/s of shift, and a p electron −0.4.", "The remaining notes are on the crystal's structure and ground state.", "The crystal's relaxation moved far from the starting structure.", "The ground state's band edges weren't searched for again with spin–orbit coupling, so its gap with that may be too wide."]}, "run_times": {"this_property": ["r²SCAN+rVV10 single point with electric field gradients (60 atoms, 48 k-points): 39 s on 16 vCPUs (AMD EPYC).", "r²SCAN+rVV10 single point (60 atoms, 48 k-points): 62 s on 16 vCPUs (AMD EPYC).", "Together these used 27 vCPU-minutes."]}}